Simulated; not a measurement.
{"formula": "BaFe2I8", "space_group": "C2/m", "property": "refractive index and optical absorption", "method": {"name": "r²SCAN+U+rVV10 by independent particles, moved to HSE06's gap, without excitons, local fields, phonons or spin–orbit coupling", "program": "dft", "known_error": "We have no test on magnets, and in our tests on 54 other crystals with direct gaps over 1.2 eV, it missed the refractive index measured below the gap by 3% on average."}, "notes": ["In a magnet one shift for all transitions is crude, and those within an ion's own shell, which colour many such crystals, are missing. Local fields would lower the index and the absorption most for light polarised perpendicular to its chains. If p, d or f levels of I form a band edge, spin–orbit coupling mixes them, which can brighten a weak or forbidden transition, though not one that parity forbids.", "The onsets share the error of HSE06's gap. In our tests on 44 magnetic insulators of 3d metals, HSE06 missed the measured gap, mostly an edge of absorption, by 0.7 eV on average, and was usually too wide.", "The remaining notes are on the crystal's structure and ground state.", "In our tests on five chlorides and bromides, the gap in r²SCAN with a U was up to 1.5 eV too narrow.", "With spin–orbit coupling a gap in r²SCAN+U+rVV10 is usually too narrow, so it needn't be nearer the real one than the gap without.", "r²SCAN+U+rVV10 can choose the wrong magnetic order, or give one to a crystal that really has none."], "caution": "Some of these results are doubtful; see the notes after them.", "values": {"refractive_index_at_long_wavelengths": 2.13, "electronic_permittivity": 4.55, "refractive_index_at_589_nm": 2.48, "refractive_index_at_589_nm_by_polarisation": {"along b": 2.37, "nearly perpendicular to the ab plane": 2.47, "at 5° from a": 2.59}, "birefringence_at_long_wavelengths": 0.102, "birefringence_at_589_nm": 0.218, "abbe_number": null, "onset_of_direct_absorption_at_1_per_μm_eV": 2.33, "onset_above_band_gap_eV": 0.18, "onset_of_direct_absorption_at_10_per_μm_eV": 2.42, "direct_absorption_at_589_nm_per_μm": 0, "efficiency_of_an_ideal_solar_cell_0.5_μm_thick_by_direct_absorption_percent": 15.0}, "structure": {"cell": {"a": 14.527, "b": 8.212, "c": 8.381, "beta": 105.99}, "sites": [["Ba", "2a", 0, 0, 0], ["Fe", "4i", 0.1982, 0, 0.6818], ["I", "4i", 0.1771, 0, 0.3679], ["I", "4i", 0.3783, 0, 0.8098], ["I", "8j", 0.1154, 0.2469, 0.7701]], "relaxed_in": "r²SCAN+U+rVV10 (U = 2.5 eV on Fe)", "starting_structure": "a calculated one from the Alexandria database"}, "ground_state": {"method": "r²SCAN+U+rVV10", "program": "dft", "energy_above_hull_meV_per_atom": 110, "magnetic_order": "antiferromagnetic"}, "notes_on_the_results": {"notes": ["Every transition is moved up by 0.76 eV, which makes the least direct gap 2.22 eV, as in HSE06. The band gap in HSE06 is 2.15 eV, and without phonons nothing is absorbed between the two.", "The transition across r²SCAN+U+rVV10's least direct gap is forbidden or nearly so: its Kane energy 2|p|²/m is under 0.01 eV. No transition at that point up to 3.0 eV higher has a mean Kane energy of 1 eV.", "The polarisations' onsets lie close together: their spread, from where one reaches 1 per μm to where all do, is 0.03 eV.", "Up to 9 eV, the mean ε₂, smoothed by 0.1 eV, has peaks of 5.0 at 2.8 eV, 1.7 at 4.4 eV and 3.1 at 5.8 eV.", "The mean index rises by 0.3858 from 656 to 486 nm, for an Abbe number of 3.8, which doesn't count, since the crystal absorbs at or near those wavelengths.", "Sunlight (AM1.5G) offers 11.5 mA/cm² above the band gap of 2.15 eV, of which a film 500 nm thick on a mirror, with no reflection at its front, absorbs 8.8 by direct transitions. With only the radiative loss of a perfect absorber with that gap, a film's efficiency would be 15.0%.", "Spin–orbit coupling, which is left out, narrows the band gap by an estimated 0.13 eV, and may move the onsets by as much. The absorption at 589 nm could then be much stronger.", "The remaining notes are on the crystal's structure and ground state.", "The crystal's relaxation moved far from the starting structure.", "The ground state's band edges weren't searched for again with spin–orbit coupling, so its gap with that may be too wide."]}, "run_times": {"this_property": ["HSE06 single point with band energies (22 atoms, 9 k-points, bands at 10 k-points, spin-polarised): 73 s on 32 vCPUs (Intel Xeon).", "r²SCAN+U+rVV10 single point with independent-particle optics (22 atoms, 48 k-points, 24-point k-mesh for the optics, 366 bands, k·p interpolation between the k-points, spin-polarised): 2.5 min on 16 vCPUs (AMD EPYC).", "r²SCAN+U+rVV10 single point with independent-particle optics (22 atoms, 48 k-points, 1 k-point for the optics, 70 empty bands, spin-polarised): 2.2 min on 16 vCPUs (Intel Xeon).", "Together these used 1.9 vCPU-hours."]}}